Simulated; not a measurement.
{"formula": "C10H16O5", "space_group": "P-1", "property": "spin–orbit splittings at the band edges", "method": {"name": "r²SCAN with spin–orbit coupling", "program": "dft", "known_error": "In our tests on 11 semiconductors with no atom heavier than tellurium, r²SCAN's split-off energies were typically 5% under the measured ones (in Carrier and Wei, arXiv:cond-mat/0403409), while its gaps are usually too narrow, and its spin splittings have had only one test against measurement (Sakano et al., arXiv:1205.3005)."}, "notes": ["The bands, and so the gap, were made self-consistent with spin–orbit coupling, with no atom moved.", "The crystal has an inversion, which with time reversal keeps every level twofold, so no band's spins are split.", "Coordinates of k are in the reciprocal axes of the conventional cell.", "The remaining notes are on the crystal's structure and ground state.", "In a crystal of molecules, the gap in r²SCAN+rVV10 was typically 35 to 45% narrower than by G₀W₀ in our tests."], "structure": {"cell": {"a": 6.245, "b": 6.399, "c": 13.887, "alpha": 86.62, "beta": 89.63, "gamma": 64.22}, "sites": [["C", "2i", 0.0119, 0.4875, 0.3338], ["C", "2i", 0.0453, 0.2581, 0.6559], ["C", "2i", 0.1587, 0.7639, 0.3956], ["C", "2i", 0.1563, 0.0504, 0.911], ["C", "2i", 0.1612, 0.5392, 0.735], ["C", "2i", 0.1618, 0.4134, 0.8319], ["C", "2i", 0.2236, 0.1528, 0.821], ["C", "2i", 0.2622, 0.1391, 0.5926], ["C", "2i", 0.3219, 0.4368, 0.9065], ["C", "2i", 0.485, 0.0089, 0.7987], ["H", "2i", -0.0129, 0.5949, 0.5952], ["H", "2i", -0.029, 0.1565, 0.9277], ["H", "2i", -0.0165, 0.4908, 0.862], ["H", "2i", 0.1208, 0.9467, 0.3989], ["H", "2i", 0.1106, 0.723, 0.7444], ["H", "2i", 0.1925, 0.4038, 0.3064], ["H", "2i", 0.1884, 0.681, 0.4684], ["H", "2i", 0.1787, 0.8759, 0.8983], ["H", "2i", 0.2671, 0.0414, 0.9729], ["H", "2i", 0.3199, 0.6759, 0.3549], ["H", "2i", 0.3393, 0.4694, 0.7052], ["H", "2i", 0.4025, 1.0034, 0.1392], ["H", "2i", 0.4125, 0.4977, 0.0731], ["H", "2i", 0.4749, 0.8504, 0.5458], ["H", "2i", 0.4544, 0.9178, 0.2626], ["H", "2i", 0.4883, 0.1659, 0.2161], ["O", "2i", 0.0694, 0.137, 0.7475], ["O", "2i", 0.2838, 0.4288, 0.9935], ["O", "2i", 0.3342, 0.2516, 0.5377], ["O", "2i", 0.35, 0.9117, 0.5965], ["O", "2i", 0.503, 0.4681, 0.8721]], "relaxed_in": "r²SCAN+rVV10", "starting_structure": "a measured one from the Crystallography Open Database"}, "values": {"r²SCAN_gap_without_the_coupling_eV": 4.55, "r²SCAN_gap_with_the_coupling_eV": 4.55, "valence_top_at": "near k = (0.49, 0.5, 0.52)", "conduction_bottom_at": "zone-boundary point k = (0, 0.5, 0.5)", "valence_spin_splitting_meV": 0, "valence_spin_splitting_coefficient_α_eV_Å": 0, "conduction_spin_splitting_meV": 0, "conduction_spin_splitting_coefficient_α_eV_Å": 0}, "ground_state": {"method": "r²SCAN+rVV10", "program": "dft", "energy_above_hull_meV_per_atom": 127, "magnetic_order": "none"}, "notes_on_the_results": {"notes": ["Without the coupling, neither edge is a threefold level that lies clear of the other bands, so no split-off energy is given.", "The remaining notes are on the crystal's structure and ground state.", "Its volume ends 5% smaller than in the measured structure from which it began. The calculation leaves out thermal and zero-point expansion."]}, "run_times": {"this_property": ["r²SCAN single point, 2 runs (62 atoms): 9 s (24 k-points) and 24 s (96 k-points) on 16 vCPUs (Intel Xeon).", "r²SCAN single point with band energies, 2 runs (62 atoms, 24 k-points): 12 s (bands at 29 k-points) and 20 s (bands at 84 k-points) on 16 vCPUs (Intel Xeon).", "r²SCAN+SOC single point with band energies (62 atoms, 24 k-points, with a search for the band edges over many further k-points): 25 s on 16 vCPUs (Intel Xeon).", "Together these used 24 vCPU-minutes."]}}